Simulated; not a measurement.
{"formula": "Sr3YMn2O8", "space_group": "Amm2", "property": "relaxed structure and formation energy", "method": {"name": "r²SCAN+U (U = 1.7 eV on Mn)", "program": "dft", "known_error": "On oxides and halides with a U in our tests, it missed measured formation enthalpies by 0.03 eV per atom and volumes by 1% on average. Its competing phases and elements may have used any of our builds. Put on one zero, their energies agreed within 0.13 meV per atom in nine of ten, but about one magnetic run in fifty ended in another state."}, "notes": ["A learned potential took the relaxation's first steps, and DFT finished it. No distortion of lower symmetry was looked for, except any that an order of spins or orbitals brings, so the crystal may be unstable against one.", "The hull is built from a list of measured and predicted phases of these elements, in the same method. Most of those were relaxed by a learned potential and then loosely by DFT, which in a few left the potential's cell as it was.", "The energies of the metals with a U, and of O₂, F₂ and Cl₂, each have a shift that is fitted to measured formation enthalpies.", "The states at the Fermi level are averaged over about 0.1 eV.", "A label such as Sr1 counts that element's sites, in the structure's order.", "The formation energy is relative to fcc Sr (ferromagnetic in r²SCAN, unlike the real metal; the moments lower that metal by about 8 meV per Sr atom), hcp Y (ferromagnetic in r²SCAN, unlike the real metal; the moments lower that metal by about 40 meV per Y atom), Mn's fitted energy and O₂'s fitted energy.", "Our list of phases has no other structure of this formula, so none was compared.", "r²SCAN+U can choose the wrong magnetic order, or give one to a crystal that really has none."], "caution": "Some of these results are doubtful; see the notes after them.", "values": {"formation_energy_eV_per_atom": -2.891, "energy_above_hull_meV_per_atom": 26, "band_gap_eV": 0.0, "states_at_fermi_level_per_eV_per_atom": 0.05, "unenhanced_sommerfeld_coefficient_mJ_per_K2_per_mol_of_atoms": 0.12, "density_g_per_cm3": 5.45, "volume_Å3_per_atom": 12.83, "magnetic_order": "ferromagnetic", "kind_of_order_is_decided_in_this_method": false, "net_moment_μB_per_formula_unit": 7.0, "dimensions_of_bonding": 3, "is_polar": true, "nearest_neighbours_Å": {"Mn–O": 1.91, "Y–O": 2.3, "Sr–O": 2.39}, "neighbours": {"Sr1": "9 O at 2.39 to 2.75 Å", "Sr2 and Sr3": "9 O at 2.39 to 2.74 Å", "Y": "9 O (5 at 2.30 to 2.43 and 4 at 2.73 to 2.74 Å)", "Mn1": "6 O (1 at 1.91, 4 at 1.93 and 1 at 1.95 Å) [MnO₆ octahedron, angles 86 to 94°]", "Mn2": "6 O (5 at 1.92 and 1 at 2.14 Å) [MnO₆ octahedron, uneven bonds, angles 86 to 94°]", "O1": "1 Mn at 1.91 Å and 5 Sr (1 at 2.41 and 4 at 2.72 Å)", "O2 and O3": "1 Mn at 1.92 to 1.95 Å, 3 Sr (1 at 2.39 and 2 at 2.72 to 2.73 Å) and 2 Y at 2.73 to 2.74 Å", "O4": "1 Mn at 2.14 Å, 1 Y at 2.30 Å and 4 Sr (2 at 2.74 and 2 at 2.75 Å)", "O5": "2 Mn at 1.92 and 1.93 Å (175° apart), 1 Y at 2.43 Å and 3 Sr (1 at 2.61, 1 at 2.62 and 1 at 2.68 Å)"}, "shortest_distances_of_other_pairs_Å": {"Y–Mn": 3.17, "Sr–Mn": 3.22, "Sr–Y": 3.4, "Sr–Sr": 3.49, "Mn–Mn": 3.85}, "lowest_mixture_of_other_formulas": [{"formula": "Sr7Mn4O15", "space_group": "P2_1/c", "share_of_atoms": 0.413, "formation_energy_eV_per_atom": -2.709, "structure_is_from": "the Materials Project"}, {"formula": "Sr2Mn2O5", "space_group": "Pbam", "share_of_atoms": 0.25, "formation_energy_eV_per_atom": -2.611, "structure_is_from": "the Materials Project"}, {"formula": "Y2O3", "space_group": "Ia-3", "share_of_atoms": 0.179, "formation_energy_eV_per_atom": -3.96, "structure_is_from": "the Materials Project"}, {"formula": "Sr6Mn3O11", "space_group": "Immm", "share_of_atoms": 0.159, "formation_energy_eV_per_atom": -2.765, "structure_is_from": "our own calculations"}], "energy_above_that_mixture_meV_per_atom": 26}, "structure": {"cell": {"a": 5.442, "b": 5.436, "c": 12.146}, "sites": [["Sr", "2a", 0, 0, 0], ["Sr", "2a", 0, 0, 0.2875], ["Sr", "2b", 0.5, 0, 0.4967], ["Y", "2b", 0.5, 0, 0.7766], ["Mn", "2a", 0, 0, 0.6428], ["Mn", "2b", 0.5, 0, 0.1421], ["O", "2a", 0, 0, 0.4859], ["O", "2a", 0, 0, 0.8031], ["O", "2b", 0.5, 0, 0.3002], ["O", "2b", 0.5, 0, 0.9659], ["O", "8f", 0.2589, 0.2429, 0.6481]], "relaxed_in": "r²SCAN+U (U = 1.7 eV on Mn)", "before_relaxation": {"source": "a guess, made by putting other elements into another crystal's structure, and relaxing or resizing it with learned potentials", "space_group": "Amm2", "cell": {"a": 5.443, "b": 5.421, "c": 12.105}, "sites": [["Sr", "2a", 0, 0, 0], ["Sr", "2a", 0, 0, 0.2867], ["Sr", "2b", 0.5, 0, 0.4961], ["Y", "2b", 0.5, 0, 0.7764], ["Mn", "2a", 0, 0, 0.6423], ["Mn", "2b", 0.5, 0, 0.1416], ["O", "2a", 0, 0, 0.4857], ["O", "2a", 0, 0, 0.8023], ["O", "2b", 0.5, 0, 0.2994], ["O", "2b", 0.5, 0, 0.966], ["O", "8f", 0.2592, 0.243, 0.6474]]}}, "notes_on_the_results": {"notes": ["Through its 9 O, Sr1 shares faces with 5 Sr and 4 Mn, edges with 2 Sr and 2 Y, and corners with 4 Sr, 4 Y and 1 Mn. Through its 9 O, Sr2 shares faces with 1 Sr, 4 Y and 4 Mn, edges with 4 Sr, and corners with 8 Sr and 1 Mn. Through its 9 O, Sr3 shares faces with 4 Sr, 1 Y and 4 Mn, edges with 2 Sr and 2 Y, and corners with 8 Sr and 1 Mn. Through its 9 O, Y shares faces with 5 Sr and 4 Mn, edges with 4 Sr, and corners with 4 Sr, 4 Y and 1 Mn. Through its 6 O, Mn1 shares faces with 6 Sr and 2 Y, and corners with 2 Sr and 4 Mn (Mn–O–Mn 175°). Through its 6 O, Mn2 shares faces with 6 Sr and 2 Y, and corners with 1 Sr, 1 Y and 4 Mn (Mn–O–Mn 175°).", "The relaxed crystal is itself among the listed phases, one built by analogy with a form of Sr₃NdMn₂O₈.", "The magnetic order is undecided, since the lowest states are too close to rank with confidence.", "Occupations of the d shells' natural orbitals, out of 1 for each spin, with U = 1.7 eV on Mn: Mn1, majority 1.00, 0.99 × 2, 0.71, 0.53 and minority 0.28, 0.22, 0.11 × 2, 0.10; Mn2, majority 1.00 × 2, 0.99, 0.69, 0.59 and minority 0.25, 0.23, 0.10 × 3.", "The electrons with a U may settle in several states, and this is the lowest that a search found in this cell.", "The crystal comes out as a metal with its U, which suits insulators: a U favours moments, and an order of charges or orbitals that would open a gap can be missed."]}, "run_times": {"relaxation_and_ground_state": ["The learned potential PET-OMat, first guess at the structure, which DFT may not use (14 atoms): 7 s on 4 vCPUs (AMD EPYC).", "r²SCAN+U single point, 16 runs (14 atoms, spin-polarised): from 15 s (36 k-points, light settings) to 39 s (75 k-points) on 4 vCPUs (AMD EPYC), summing to 6.9 min.", "r²SCAN+U single point, 13 runs (spin-polarised): from 19 s (14 atoms, 288 k-points, light settings) to 2.3 min (56 atoms, 72 k-points, light settings) on 16 vCPUs (AMD EPYC), summing to 8.5 min.", "r²SCAN+U search for the lowest filling of the orbitals, 2 runs (14 atoms, 3×3×3 k-mesh, spin-polarised, light settings): 19 to 24 s each on 4 vCPUs (AMD EPYC).", "r²SCAN+U relaxation, 3 runs (spin-polarised): from 25 s (14 atoms, 200 k-points, 6 steps) to 94 s (28 atoms, 60 k-points, 10 steps) on 16 vCPUs (AMD EPYC), summing to 2.7 min.", "r²SCAN+U single point with band energies, 2 runs (14 atoms, 480 k-points, spin-polarised): 23 s (bands at 18 k-points) and 47 s (bands at 207 k-points) on 16 vCPUs (AMD EPYC).", "Together these used 3.8 vCPU-hours."]}}